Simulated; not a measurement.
{"formula": "Sr2Si", "space_group": "P6_3/mmc", "property": "Bader charges", "method": {"name": "r²SCAN, with Bader's analysis of the density", "program": "our DFT code", "known_error": "In our tests on over 100 crystals, our DFT code's and VASP's mean charges of an element differed by 0.01 e in the median, and by about 0.3 e at most, in perchlorates, where our DFT code's match a calculation with all the electrons."}, "notes": ["A Bader charge is not an oxidation state: in a salt it's usually smaller, and in an alloy it also counts how the atoms share the space.", "Our own script averages the atoms' charges, and gives any maximum of the density on a bond between two like atoms of a non-metal or metalloid to those atoms.", "Electrons between the atoms, as in an electride, count as an atom's unless the density has a maximum there."], "values": {"mean_charges_e": {"Sr": 1.23, "Si": -2.47}, "mean_basin_volumes_Å3": {"Sr": 22.3, "Si": 50.5}}, "structure": {"cell": {"a": 5.394, "c": 7.541}, "sites": [["Sr", "2a", 0, 0, 0], ["Sr", "2c", "1/3", "2/3", 0.25], ["Si", "2d", "1/3", "2/3", 0.75]], "relaxed_in": "r²SCAN", "starting_structure": "a calculated one from the Materials Project"}, "ground_state": {"method": "r²SCAN", "program": "our DFT code", "energy_above_hull_meV_per_atom": 81, "magnetic_order": "none"}, "notes_on_the_results": {"notes": ["The remaining notes are on the crystal's structure and ground state.", "The crystal lies 81 meV per atom above another structure of this formula, a measured one (COD 1520913) in space group Pnma."]}, "run_times": {"this_property": ["Our DFT code, r²SCAN single point with Bader charges (6 atoms, 567 k-points): 5 s on 4 vCPUs (AMD EPYC)."]}}